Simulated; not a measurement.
{"property": "core-level binding energies and their shifts (XPS)", "surface": "bare Mo(110)", "species": "Cl2 (chlorine), after a reaction on the surface. It is split into 2 × Cl (bonded to the surface's Mo). Within the adsorbate 1 Cl–Cl bond opened.", "structure_from": "r²SCAN+rVV10 in our DFT code relaxed it, after a search with a learned potential. That search was for the whole adsorbate and met this product on the way, so other products may lie lower, and the barrier to it wasn't calculated. In that functional it lies at -6.58 eV from the clean slab and the free adsorbate.", "series": ["Core levels of the products of the adsorption of the halogens on bare Mo(110), changing the halogen", "Core levels of the products of the adsorption of chlorinating gases on bare Mo(110), changing the gas", "Core levels of the products of the adsorption of Cl2 on the close-packed faces of bare metals, changing the metal", "Core levels of the products of the adsorption of Cl2 on the metals, nitrides and oxides that meet in selective deposition, changing the surface"], "slab": "The slab was cut from the bulk crystal, with 4 atomic layers. The lowest 2 are held at the bulk's places. Here its cell has 64 Mo and 2 Cl in all, on 1.12 nm², which makes 0.89 of the added species per nm².", "definition": "A binding energy is the energy that takes one electron out of that atom's core shell, with the other electrons relaxed and the nuclei held, as in the main line of an X-ray photoelectron spectrum (XPS). It counts from the Fermi level. For a shift from a gas, the clean face's work function is added. A shift is this line less the other, so that a positive one is a higher binding energy. Its initial-state part is the change in the depth of the shell's Kohn–Sham level without a hole, and its final-state part is the rest, which is negative where the hole is better screened. Satellites, multiplets and vibrations are left out.", "method": "Plane-wave PAW DFT in VASP 6.6.1, in r²SCAN, RPBE and PBEsol, all on that one structure, with a cutoff of 450 eV, real-space projectors, Gaussian smearing of 0.15 eV, a Γ-centred 3×3 mesh, and the Coulomb kernel cut off across the vacuum. The PAW files are Mo_sv and Cl_GW. Each energy is the difference of two self-consistent total energies, with and without the hole (ΔSCF). The hole is spherical and has no spin, and the rest of the core is frozen. The runs have no spin. The electron goes to the Fermi level. Our own classical correction, for a charge and its mirror image with the calculated dipole, takes out the repulsion of the hole's periodic images. Charges are Bader's, from critic2, and count the hole's own. They're only a rough guide to a shift, since a hole makes its atom's basin swell, and the border between two atoms of one element moves easily. So a species' gain of Bader electrons overstates what the hole draws from the slab, most of all where its atom is bonded to the surface. A bond here is a distance within about 0.4 Å of the sum of two covalent radii.", "scale": "The calculation gives only differences, so each functional is made to match one measured line of each element, which no shift depends on: Cl 2p3/2 at 207.39 eV in HCl gas (as given by Beach, 1985); Mo 3d5/2 at 227.9 eV from the Fermi level in molybdenum (as given by the X-Ray Data Booklet).", "known_errors": "Our lab check was on faces of metals, clean and with atoms or small molecules. r²SCAN missed 19 measured shifts of the substrate's own top atoms by 0.07 eV on average, or 20% of their mean size (RPBE by 0.06 eV and PBEsol by 0.06 eV), and by 0.1 at most, and had the right sign in 15 of the 15 of 0.2 eV or more. It missed 34 binding energies by 0.20 eV on average, or 0.05% (RPBE by 0.26 eV and PBEsol by 0.27 eV), and by 0.7 at most. In a change of those from one species or surface to another it missed by 0.29 eV, or 23% of the changes' mean size. That met our own marks. On the molecules by which we chose the PAW files, r²SCAN's shifts differed on average from those of all-electron PySCF, whose whole core relaxes, by 0.09 eV for Cl (3%; 7 molecules; 0.03 eV in the final-state part alone) and 0.17 eV for Mo (3%; 4 molecules; 0.04 eV in the final-state part alone). In tests on Al, Cu or Ru, a line moved by 0.02 eV on average and 0.07 at most with the holes twice as far apart, at the same coverage (6 holes, in PBEsol); by 0.01 eV on average and 0.02 at most with a finer k-mesh (6 holes, in PBEsol); by 0.04 eV on average and 0.14 at most with a cutoff of 600 eV and exact projectors (6 holes, in r²SCAN). At the top of a tall species the holes' distance moved one by 0.11 eV. No thicker slab of a metal was tested. No shift of a surface species from a free molecule was checked against measurements, and such a one also has the error of the face's vacuum level. The lines are for this coverage, and include the field of the species in the other cells. In three PBEsol tests outside metals, a quarter of the coverage moved a line by 0.14 to 0.37 eV, or 14 to 27% of the species' change to the vacuum level. A line also depends on its structure: bonds 0.02 Å shorter moved one molecule's Hf 4f by 0.22 eV.", "substrate": {"about": "Its own lines are of a hole in a supercell of 64 atoms of the bulk crystal, at the slab's calculated lattice. The scales' crystals have lattices of their own, so even a pure metal's line can differ a little from the one that sets its scale.", "binding_energy_eV": {"Mo 3d5/2": {"r²SCAN": 227.9, "RPBE": 227.9, "PBEsol": 227.9}}, "clean_face's_work_function_eV": {"r²SCAN": 4.63, "RPBE": 4.45, "PBEsol": 4.74}, "work_function_with_the_species_in_r²SCAN_eV": 4.51}, "lines": [{"line": "Cl 2p3/2", "atom": "Cl1", "which_is": "Cl, bonded to 3 Mo of the surface", "atoms_like_it_with_itself": 2, "bond_lengths_ang": {"surface Mo": [2.5, 2.56, 2.56]}, "height_over_the_clean_face's_outermost_heavy_atom_ang": 1.9, "binding_energy_eV": {"r²SCAN": 199.43, "RPBE": 199.46, "PBEsol": 199.49}, "shifts": [{"from": "free Cl2's Cl bonded to Cl", "eV": {"r²SCAN": -3.86, "RPBE": -3.93, "PBEsol": -3.67}, "initial-state_part_in_r²SCAN_eV": -0.17, "final-state_part_in_r²SCAN_eV": -3.69}], "in_r²SCAN": {"bader_charge_without_and_with_the_hole_e": [-0.64, -0.12], "species'_gain_of_bader_electrons_with_the_hole": 0.49, "correction_for_the_hole's_images_already_included_eV": -0.01}}, {"line": "Mo 3d5/2", "atom": "Mo2", "which_is": "surface Mo bonded to 10 Mo, and to Cl of the species", "atoms_like_it_with_itself": 6, "bond_lengths_ang": {"Mo": "2.60 to 3.15", "species Cl": [2.56]}, "height_over_the_clean_face's_outermost_heavy_atom_ang": 0.0, "binding_energy_eV": {"r²SCAN": 227.74, "RPBE": 227.73, "PBEsol": 227.73}, "shifts": [{"from": "the substrate's own line", "eV": {"r²SCAN": -0.15, "RPBE": -0.17, "PBEsol": -0.16}, "initial-state_part_in_r²SCAN_eV": 0.01, "final-state_part_in_r²SCAN_eV": -0.16}], "in_r²SCAN": {"bader_charge_without_and_with_the_hole_e": [0.11, -0.3], "range_of_the_like_atoms'_initial-state_shifts_from_this_one_eV": [-0.04, 0.02], "correction_for_the_hole's_images_already_included_eV": 0.0}}], "agreement_of_the_functionals": {"shifts_whose_sign_they_agree_on": 2, "shifts_whose_sign_they_disagree_on": 0, "their_mean_span": "0.14 eV, or 7% of the shifts' mean size"}, "clean_face's_top_atoms'_binding_energies_in_r²SCAN_eV": ["Mo bonded to 10 Mo, 0.0 Å deep: 227.71", "Mo bonded to 14 Mo, 2.1 Å deep: 228.03"], "structure": {"about": "In Å, with z along the outward normal. The atoms with lines are numbered, and the rest of the species and the slab's nearest atoms follow.", "cell_ang": [[10.891, 0.0, 0.0], [-3.63, 10.268, 0.0], [0.0, 0.0, 19.0]], "atoms": ["Cl1 0.00 0.00 0.00", "Mo2 -0.37 6.04 -1.88", "Cl -0.68 4.33 0.00", "Mo -1.33 0.92 -1.91", "Mo 0.65 3.41 -1.91", "Mo -2.17 3.46 -1.89", "Mo -0.31 -1.71 -1.88", "Mo 1.49 0.87 -1.89", "Mo -1.18 8.51 -1.92", "Mo -1.25 4.73 -4.05", "Mo 0.57 7.32 -4.08", "Mo -3.13 6.09 -1.92", "Mo 2.41 6.02 -1.94", "Mo -2.15 7.30 -4.05", "Mo 1.47 4.74 -4.04", "Mo 1.48 8.58 -1.92"]}, "run_times": ["the ground state of a slab in VASP, in PBEsol and then RPBE and then r²SCAN (66 atoms): 1,788 s on 16 vCPUs (Intel Xeon).", "a core hole of a slab in VASP, in PBEsol and then RPBE and then r²SCAN, 2 runs (66 atoms): 2,930 to 3,287 s each on 16 vCPUs (AMD EPYC)."]}